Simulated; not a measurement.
{"material": "amorphous SiO₂/largely crystalline HfO₂ with an oxide layer of P, at 10.9×10¹⁴ cations/cm²", "family": "thinner and thicker dipole layers between amorphous silica and largely crystalline hafnia", "design": {"dopant": "P", "codopant": null, "share": 50, "cations": 12}, "added_cations_1e14_per_cm2": {"P": 10.88}, "method": "Learned potentials made this structure. NEP89 quenched the two films, and PET-MAD relaxed them, and then, with every mass set to 25 u, melted the middle of the stack at 5000 K, held it at 3200 K for 4.5 ps, cooled it to 1400 K in 9 ps and then to 100 K, and relaxed it. r²SCAN at 500 eV (PAW, Γ point, dipole correction) then relaxed it for up to 12 steps, towards 0.12 eV/Å. Atoms tagged 0 stayed where the potentials put them, and those tagged 2 moved as one body. The undoped stacks' and crystalline oxides' values were calculated beforehand in the DFT code, with the same PAW files. A threshold shift is the vacuum step of a blank, which is the same stack with a layer of HfO₂, less this stack's. In trials with P alone, at eight cations a cell, no chain of bonds joined the silica to the hafnia in 3 of 16 cells. The shift of such a cell is that of two separate faces with the oxide between them, and not of a bonded gate stack. The blank's layer has as many cations as this one. What HSE06 adds to the blank is taken from a blank with eight. No cell was tested for whether bonds still join the silica to the hafnia.", "check_against_measurements": "At this dose the method failed its check. With La, Al and Y, mean shifts from the blank were 0.37 V off, where predicting no shift gives 0.29, though the three came out in the measured order. From the stack with no layer, which wasn't the check's zero, they were 0.20 V off. The measured values were interpolated or scaled from other doses, and the other elements and quantities are unchecked at this one. No measured shift was compared for P.", "limits": "There is no silicon channel, gate metal or fixed charge, and the layer was put at the interface by hand. The potentials have no explicit long-range electrostatics. PET-MAD's energies favour large dipoles more than r²SCAN's do, so it probably exaggerates differences between layers. The slab's free faces can set its gap. The melt's height is fixed by an assumed volume for each oxide, which the added thickness mostly repeats.", "note": "This is one small glass. Its step scatters from glass to glass by 0.6 to 1.2 V, depending on the layer, so only the mean of many is a prediction. A state's shares are as the DFT code divides it among the atoms, and another division would give other shares.", "zero_of_the_shifts": "The blank only adds HfO₂ to HfO₂, which should shift nothing, yet its vacuum step lies 0.41 ± 0.05 V from that of the stack with no layer, for an unknown cause. So the zero of these shifts is unsure by about that much, and those from the blank were mostly more negative than the measured ones.", "threshold_shift_of_all_cells_V": {"mean": -1.039, "standard_error": 0.156, "cells": 119, "mean_from_the_stack_with_no_layer": -0.634}, "r2SCAN": {"vacuum_step_hafnia_less_silica_eV": 0.443, "slab_gap_eV": 3.678, "highest_filled_state_shares": {"O": 0.95, "Si": 0.0, "Hf": 0.05, "P": 0.0}, "lowest_empty_state_shares": {"O": 0.71, "Si": 0.25, "Hf": 0.03, "P": 0.01}, "threshold_shift_V": -2.253, "largest_force_left_eV_per_angstrom": 0.13, "dopants": {"P": {"effective_coordination_number": 3.78, "oxygen_bond_angstrom": 1.537, "share_of_its_oxygens_on_Si": 0.14, "share_of_its_oxygens_on_Hf": 0.6}}, "Si_O_Si_bridges": 45, "oxygens_on_one_Si": 6, "O_O_bonds": 0}, "structure_from_the_learned_potentials": {"cell_angstrom": [10.5, 10.5, 32.0], "elements": "O Si Si Si O O O Si O O O Si Si O Si O Si Si Si O Si O O Si O O O Si Si O O O O O Si O O Si O O Si O O O O Si O O Si O O O O Si O Si O O O Si Si O O Si O O O O O O O O Hf O O Hf O O O O Hf O O Hf Hf O Hf O O O Hf O Hf O O O O O Hf O Hf O O O Hf O O Hf O O Hf Hf O O Hf O O O O Hf Hf O O O O Hf O Hf O O Hf O O O Hf O O O Hf O Hf O O Hf O O O O O O P P P O P O O O O O O O O P O O O O O O P P O O P O P O O P O P O O O P", "tags": "111000111110010001101110010110011100010110000011001010110000011100100001212122111212211222111112212121112212111121222211221111222212112222221121111111111111111111111111111111111111111111", "positions_angstrom": [[3.261, 3.106, 12.103], [4.272, 4.076, 11.325], [6.248, 7.581, 9.018], [1.159, 3.825, 5.848], [6.919, 7.622, 5.864], [6.469, 1.469, 6.086], [8.357, 4.604, 11.653], [9.928, 4.268, 11.412], [9.514, 0.334, 12.645], [7.428, 0.242, 11.117], [3.951, 10.26, 11.087], [8.874, 3.632, 6.174], [10.361, 4.846, 8.349], [2.655, 8.668, 12.801], [3.841, 4.795, 5.652], [1.033, 4.197, 7.435], [7.846, 0.888, 6.763], [7.137, 1.145, 9.759], [4.728, 10.236, 9.669], [4.77, 3.497, 5.253], [7.316, 3.362, 11.574], [10.164, 2.788, 11.944], [0.355, 5.196, 12.393], [8.081, 8.376, 6.748], [1.217, 0.791, 8.085], [7.569, 2.27, 12.758], [1.856, 8.238, 7.266], [2.854, 9.068, 11.213], [0.681, 10.35, 9.309], [8.982, 2.022, 6.467], [10.392, 9.069, 8.718], [5.795, 3.786, 11.719], [5.722, 8.995, 9.594], [4.029, 5.588, 11.817], [2.26, 1.358, 6.982], [3.602, 4.779, 7.251], [3.718, 9.927, 8.476], [7.952, 0.708, 12.595], [2.317, 4.683, 5.06], [7.591, 2.65, 10.136], [2.387, 2.401, 13.243], [7.567, 8.204, 8.307], [1.594, 2.268, 5.834], [10.159, 4.002, 5.222], [4.715, 6.122, 5.331], [6.066, 3.047, 6.136], [3.488, 7.733, 10.523], [5.524, 1.123, 9.556], [0.318, 7.854, 7.742], [0.245, 6.421, 8.515], [10.41, 0.886, 10.278], [8.157, 9.908, 6.207], [3.435, 1.746, 14.323], [4.162, 3.597, 8.194], [10.343, 4.324, 9.867], [4.692, 6.956, 11.312], [7.372, 3.883, 5.612], [3.384, 2.216, 7.795], [7.768, 0.681, 8.348], [3.17, 9.232, 7.099], [5.41, 7.195, 6.34], [4.024, 3.95, 9.743], [6.014, 6.688, 10.387], [0.081, 1.249, 11.854], [5.585, 6.609, 7.856], [2.811, 0.039, 6.206], [1.541, 1.19, 12.567], [9.612, 7.793, 6.621], [8.996, 4.578, 7.496], [4.389, 8.449, 6.408], [5.712, 3.369, 7.708], [5.025, 7.903, 12.631], [4.245, 10.493, 26.511], [2.466, 7.338, 21.628], [5.717, 10.494, 25.126], [5.257, 10.445, 23.15], [2.952, 8.751, 26.884], [8.237, 6.993, 24.932], [4.241, 1.814, 22.403], [8.388, 10.14, 21.697], [2.554, 9.33, 20.93], [8.24, 3.494, 24.933], [1.17, 8.828, 23.283], [4.245, 3.494, 26.514], [6.829, 5.247, 25.418], [6.002, 8.616, 23.278], [4.344, 7.181, 22.662], [5.712, 6.995, 25.124], [0.146, 1.744, 26.934], [0.145, 8.745, 26.937], [7.685, 1.596, 21.527], [3.721, 9.346, 22.449], [0.02, 3.484, 22.505], [6.683, 1.455, 23.359], [0.479, 5.088, 21.144], [2.992, 10.495, 24.926], [5.393, 8.743, 26.94], [0.721, 10.308, 21.018], [9.497, 3.494, 26.515], [5.646, 7.443, 18.19], [1.578, 5.248, 25.412], [5.619, 2.524, 20.375], [1.5, 5.02, 23.314], [0.425, 2.689, 20.561], [1.582, 1.746, 25.411], [0.461, 6.997, 25.122], [9.368, 8.186, 22.684], [6.832, 1.744, 25.42], [8.627, 1.496, 19.824], [1.55, 2.301, 23.182], [10.406, 0.944, 19.288], [0.546, 6.837, 22.447], [5.717, 3.495, 25.127], [9.376, 5.395, 23.043], [1.581, 8.746, 25.41], [0.466, 10.496, 25.121], [0.144, 5.246, 26.937], [5.39, 5.245, 26.94], [3.562, 0.692, 20.322], [3.163, 3.603, 22.819], [9.495, 6.995, 26.514], [8.243, 10.488, 24.934], [10.27, 7.304, 20.606], [7.982, 5.968, 15.997], [4.189, 5.272, 22.9], [10.117, 10.147, 22.861], [2.99, 3.496, 24.93], [9.5, 10.492, 26.513], [8.203, 5.247, 26.888], [8.206, 1.746, 26.889], [0.154, 5.75, 19.244], [2.95, 5.25, 26.883], [6.431, 4.923, 19.126], [6.819, 5.349, 23.239], [6.83, 8.745, 25.417], [2.985, 7.004, 24.928], [0.464, 3.497, 25.122], [2.953, 1.747, 26.883], [4.242, 6.996, 26.512], [5.394, 1.744, 26.94], [8.481, 8.337, 20.841], [5.846, 0.328, 21.232], [8.203, 8.744, 26.89], [7.344, 7.582, 17.091], [1.45, 3.541, 13.969], [9.816, 4.817, 14.596], [0.582, 10.042, 17.776], [1.576, 6.054, 14.452], [9.828, 1.835, 14.906], [8.214, 3.681, 21.836], [5.31, 7.961, 19.633], [8.013, 5.087, 22.402], [10.231, 8.814, 18.009], [7.781, 1.106, 16.224], [4.742, 1.44, 20.911], [8.428, 3.546, 16.194], [1.563, 4.367, 18.872], [8.198, 6.805, 18.831], [3.899, 7.691, 14.923], [5.514, 0.988, 15.412], [0.565, 7.567, 18.242], [9.369, 9.333, 19.24], [1.583, 9.57, 10.425], [1.73, 3.111, 19.745], [4.424, 9.975, 13.875], [9.519, 1.659, 22.679], [10.164, 5.251, 17.073], [6.707, 9.322, 16.046], [5.113, 6.946, 20.79], [7.825, 6.042, 21.082], [0.787, 4.978, 13.903], [6.859, 0.177, 15.405], [9.784, 1.908, 17.494], [7.299, 10.479, 13.935], [9.141, 2.068, 16.168], [3.999, 8.741, 19.544], [4.006, 0.481, 15.043], [3.261, 10.449, 16.153], [1.786, 1.891, 18.842], [9.152, 4.949, 16.04], [8.979, 4.574, 19.363], [7.733, 5.424, 19.507], [6.607, 8.704, 20.011], [9.129, 8.511, 16.946], [2.807, 3.42, 20.789], [3.956, 8.434, 13.687]]}, "structure_after_r2SCAN": {"cell_angstrom": [10.5, 10.5, 32.0], "elements": "O Si Si Si O O O Si O O O Si Si O Si O Si Si Si O Si O O Si O O O Si Si O O O O O Si O O Si O O Si O O O O Si O O Si O O O O Si O Si O O O Si Si O O Si O O O O O O O O Hf O O Hf O O O O Hf O O Hf Hf O Hf O O O Hf O Hf O O O O O Hf O Hf O O O Hf O O Hf O O Hf Hf O O Hf O O O O Hf Hf O O O O Hf O Hf O O Hf O O O Hf O O O Hf O Hf O O Hf O O O O O O P P P O P O O O O O O O O P O O O O O O P P O O P O P O O P O P O O O P", "tags": "111000111110010001101110010110011100010110000011001010110000011100100001212122111212211222111112212121112212111121222211221111222212112222221121111111111111111111111111111111111111111111", "positions_angstrom": [[3.302, 3.037, 12.052], [4.31, 4.039, 11.325], [6.251, 7.574, 9.025], [1.159, 3.825, 5.848], [6.919, 7.622, 5.864], [6.469, 1.469, 6.086], [8.389, 4.557, 11.662], [9.955, 4.215, 11.389], [9.546, 0.216, 12.538], [7.424, 0.184, 11.081], [3.949, 10.236, 11.078], [8.874, 3.632, 6.174], [10.361, 4.846, 8.349], [2.668, 8.666, 12.806], [3.841, 4.795, 5.652], [1.033, 4.197, 7.435], [7.846, 0.888, 6.763], [7.137, 1.123, 9.762], [4.728, 10.228, 9.669], [4.77, 3.497, 5.253], [7.352, 3.309, 11.588], [10.171, 2.741, 11.933], [0.492, 5.141, 12.24], [8.081, 8.376, 6.748], [1.217, 0.791, 8.085], [7.593, 2.181, 12.732], [1.856, 8.238, 7.266], [2.863, 9.034, 11.219], [0.703, 10.338, 9.314], [8.982, 2.022, 6.467], [10.392, 9.069, 8.718], [5.83, 3.738, 11.707], [5.717, 8.987, 9.572], [4.072, 5.546, 11.832], [2.26, 1.358, 6.982], [3.602, 4.779, 7.251], [3.718, 9.927, 8.476], [7.992, 0.621, 12.559], [2.317, 4.683, 5.06], [7.614, 2.617, 10.135], [2.454, 2.364, 13.238], [7.567, 8.204, 8.307], [1.594, 2.268, 5.834], [10.159, 4.002, 5.222], [4.715, 6.122, 5.331], [6.066, 3.047, 6.136], [3.506, 7.696, 10.54], [5.523, 1.115, 9.551], [0.318, 7.854, 7.742], [0.245, 6.421, 8.515], [10.486, 0.896, 10.279], [8.157, 9.908, 6.207], [3.528, 1.728, 14.296], [4.162, 3.597, 8.194], [10.324, 4.266, 9.831], [4.709, 6.928, 11.336], [7.372, 3.883, 5.612], [3.384, 2.216, 7.795], [7.768, 0.681, 8.348], [3.17, 9.232, 7.099], [5.41, 7.195, 6.34], [4.043, 3.955, 9.737], [6.033, 6.69, 10.396], [0.118, 1.211, 11.873], [5.585, 6.609, 7.856], [2.811, 0.039, 6.206], [1.58, 1.162, 12.576], [9.612, 7.793, 6.621], [8.996, 4.578, 7.496], [4.389, 8.449, 6.408], [5.712, 3.369, 7.708], [5.032, 7.882, 12.642], [4.744, 10.216, 26.034], [2.947, 6.983, 21.294], [6.216, 10.218, 24.65], [5.736, 10.154, 22.691], [3.452, 8.474, 26.407], [8.736, 6.716, 24.455], [4.706, 1.546, 21.948], [8.748, 9.838, 21.264], [2.869, 9.015, 20.748], [8.74, 3.217, 24.456], [1.665, 8.647, 22.696], [4.744, 3.217, 26.037], [7.328, 4.97, 24.941], [6.57, 8.366, 22.829], [4.849, 6.9, 22.358], [6.211, 6.718, 24.647], [0.645, 1.466, 26.458], [0.645, 8.468, 26.46], [8.09, 1.307, 21.045], [4.215, 8.987, 22.138], [0.472, 3.182, 22.055], [7.144, 1.187, 22.88], [0.865, 4.856, 20.692], [3.491, 10.218, 24.449], [5.892, 8.466, 26.463], [1.076, 10.087, 20.588], [9.996, 3.217, 26.038], [5.697, 6.925, 17.817], [2.078, 4.971, 24.936], [5.86, 2.172, 19.754], [1.962, 4.719, 22.836], [0.828, 2.458, 20.091], [2.081, 1.469, 24.934], [0.96, 6.72, 24.645], [9.826, 7.902, 22.24], [7.331, 1.467, 24.943], [9.05, 1.202, 19.37], [2.002, 2.015, 22.707], [10.837, 0.687, 18.852], [1.014, 6.512, 21.995], [6.216, 3.218, 24.65], [9.828, 5.051, 22.647], [2.08, 8.47, 24.933], [0.965, 10.219, 24.644], [0.643, 4.968, 26.46], [5.89, 4.968, 26.463], [3.856, 0.334, 20.005], [3.636, 3.329, 22.337], [9.994, 6.718, 26.037], [8.742, 10.211, 24.457], [10.752, 7.104, 20.166], [8.094, 5.869, 15.851], [4.666, 4.98, 22.462], [10.488, 9.895, 22.423], [3.489, 3.22, 24.453], [9.999, 10.215, 26.036], [8.702, 4.97, 26.411], [8.705, 1.47, 26.412], [0.543, 5.544, 18.783], [3.449, 4.973, 26.406], [6.837, 4.625, 18.87], [7.261, 5.086, 22.812], [7.33, 8.468, 24.94], [3.484, 6.727, 24.451], [0.964, 3.22, 24.645], [3.452, 1.47, 26.406], [4.741, 6.719, 26.035], [5.893, 1.467, 26.463], [8.912, 8.027, 20.427], [6.241, 0.024, 20.736], [8.702, 8.467, 26.413], [7.479, 7.521, 17.029], [1.538, 3.538, 13.912], [9.85, 4.774, 14.336], [0.797, 9.855, 17.243], [1.613, 6.062, 14.325], [9.839, 1.769, 14.569], [8.578, 3.396, 21.392], [5.59, 7.674, 19.181], [8.464, 4.783, 22.004], [10.494, 8.606, 17.544], [7.97, 1.007, 16.1], [5.084, 1.105, 20.437], [8.559, 3.438, 15.984], [1.946, 4.156, 18.412], [8.584, 6.538, 18.524], [3.88, 7.681, 14.93], [5.658, 0.98, 15.316], [0.847, 7.368, 17.723], [9.75, 9.084, 18.862], [1.601, 9.513, 10.401], [2.127, 2.892, 19.274], [4.463, 9.954, 13.858], [9.93, 1.387, 22.198], [10.38, 5.091, 16.728], [6.768, 9.275, 16.01], [5.712, 6.86, 20.485], [8.311, 5.779, 20.727], [0.855, 4.964, 13.779], [6.973, 0.105, 15.353], [10.143, 1.834, 17.117], [7.36, 10.353, 13.866], [9.31, 1.987, 15.911], [4.278, 8.428, 19.238], [4.134, 0.487, 15.04], [3.434, 10.482, 16.188], [2.206, 1.676, 18.371], [9.24, 4.859, 15.817], [9.399, 4.307, 18.982], [8.153, 5.137, 19.172], [6.986, 8.445, 19.063], [9.303, 8.34, 16.587], [3.202, 3.179, 20.324], [3.965, 8.428, 13.704]]}, "run_times": ["melt and quench of 2 cells with the learned potential PET-MAD, 64 runs (186 atoms): 3,452 to 8,199 s each on 4 vCPUs (AMD EPYC, Intel Xeon).", "r²SCAN relaxation, 126 runs (186 atoms): 158 to 898 s each on 16 vCPUs (AMD EPYC, Intel Xeon).", "HSE06 single point, 4 runs (186 atoms): 742 to 1,096 s each on 16 vCPUs (AMD EPYC)."]}